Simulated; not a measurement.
{"formula": "HfVFe", "space_group": "Imma", "property": "magnetic ground state among collinear orders", "method": {"name": "r²SCAN", "program": "dft", "known_error": "On metals of V to Ni other than oxides and halides in our tests, it told rightly whether a magnet has a net moment or is an antiferromagnet in 82 of 96, made strong magnets' net moments 14% too large on average, and gave moments to 13 of 22 that have no magnetic order. Its competing phases and elements may have used any of our builds. Put on one zero, their energies agreed within 0.13 meV per atom in nine of ten, but about one magnetic run in fifty ended in another state."}, "notes": ["The moments are spins alone, and a site's is that within a sphere whose radius is about 0.4 of its atom's shortest bond.", "The values with spin–orbit coupling rest on a further run, with no atom moved and the spins started along c. All the others leave it out.", "The polarisation is averaged over about 0.1 eV.", "Moments that are too large can reverse the polarisation's sign, as they do in iron.", "In our tests r²SCAN made most magnetic metals' net moments too large, a few by over half. A weak moment can be several times too large, and even a large one may not be real."], "caution": "Some of these results are doubtful; see the notes after them.", "values": {"magnetic_order": "ferrimagnetic", "kind_of_order_is_decided_in_this_method": false, "net_moment_μB_per_formula_unit": 0.49, "magnetisation_T": 0.12, "site_moments_μB": {"Hf": -0.17, "V": -0.95, "Fe": 2.06}, "spin_polarisation_at_fermi_level_percent": 17, "with_spin_orbit": {"sizes_of_spin_moments_μB": {"Hf": 0.17, "V": 0.95, "Fe": 2.05}, "net_spin_moment_μB_per_formula_unit": 0.48}, "without_it_on_the_same_k_points": {"sizes_of_spin_moments_μB": {"Hf": 0.17, "V": 0.95, "Fe": 2.05}, "net_spin_moment_μB_per_formula_unit": 0.47}, "list_of_orders": [{"order": "the ground state's order (spins opposed in all of the Fe–V pairs at 2.52 Å, none of the Fe–Fe pairs at 2.53 Å and none at 4.37 Å)", "energy_meV_per_magnetic_atom": 0}, {"order": "spins opposed in all of the Fe–V pairs at 2.52 Å, none of the Fe–Fe pairs at 2.53 Å and half at 4.37 Å (1.1 μB on only half of the V)", "energy_meV_per_magnetic_atom": 3.7}, {"order": "spins opposed in none of the Fe–Fe pairs at 2.53 Å and all at 4.37 Å (no moment on V)", "energy_meV_per_magnetic_atom": 19.9}]}, "structure": {"cell": {"a": 5.144, "b": 5.055, "c": 7.055}, "sites": [["Hf", "4e", 0, 0.25, 0.6273], ["V", "4c", 0.25, 0.25, 0.25], ["Fe", "4a", 0, 0, 0]], "relaxed_in": "r²SCAN", "starting_structure": "a calculated one from the Alexandria database"}, "ground_state": {"method": "r²SCAN", "program": "dft", "energy_above_hull_meV_per_atom": 0}, "notes_on_the_results": {"notes": ["By their coarse meshes of k-points, the list's energies can be several meV off.", "The magnetic order is undecided, since the lowest states are too close to rank with confidence. One of them has opposed spins and no net moment, and the values are for another. Spins are opposed in all of the Fe–V pairs at 2.52 Å and in none of the Fe–Fe pairs at 2.53 Å.", "This is the lowest state found from 18 collinear starts. The list's distances and energies, per V or Fe atom, are from rougher runs with fewer k-points, on the structure relaxed from parallel spins. Some spins of a parallel start turned over by themselves, so there is no relaxed parallel state to compare with. The list leaves out further states, from +90 up."]}}